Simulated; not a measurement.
{"formula": "Y2V2Co15", "space_group": "R-3m", "property": "relaxed structure and formation energy", "method": {"name": "r²SCAN", "program": "dft", "known_error": "On magnetic metals in our tests, it missed measured formation enthalpies by 0.08 eV per atom and volumes by 2% on average. Its competing phases and elements may have used any of our builds. Put on one zero, their energies agreed within 0.13 meV per atom in nine of ten, but about one magnetic run in fifty ended in another state."}, "notes": ["A learned potential took the relaxation's first steps, and DFT finished it. No distortion of lower symmetry was looked for, except any that an order of spins or orbitals brings, so the crystal may be unstable against one.", "The hull is built from a list of measured and predicted phases of these elements, in the same method. Most of those were relaxed by a learned potential and then loosely by DFT, which in a few left the potential's cell as it was.", "In our tests the cohesive energies of 22 transition metals missed by 0.4 eV per atom on average, and a compound carries its elements' errors in proportion.", "The states at the Fermi level are averaged over about 0.1 eV.", "A label such as Co1 counts that element's sites, in the structure's order.", "The formation energy is relative to hcp Y (ferromagnetic in r²SCAN, unlike the real metal; the moments lower that metal by about 40 meV per Y atom), bcc V and ferromagnetic fcc Co (lower in r²SCAN than its usual form).", "Our list of phases has no other structure of this formula, so none was compared.", "r²SCAN puts the magnetic metals Cr, Fe and Co too low in energy beside many of their compounds, so one that has been made can seem unstable, most of all where that element is among its competing phases. In our tests, the formation energies of CoSb, Co₂P, Zr₂Co, HfCo₂, FeGe, FeSi and Cr₃Si lay about 0.1 to 0.2 eV per atom above measured ones, but those of Pt's alloys with Cr or Fe (CrPt₃, FePt, FePt₃ and Fe₃Pt) lay about as far below.", "r²SCAN can give a metal moments that are too large, or that the real one lacks, and can choose the wrong order."], "structure": {"cell": {"a": 8.315, "c": 12.138}, "sites": [["Y", "6c", 0, 0, 0.347], ["V", "6c", 0, 0, 0.0928], ["Co", "9d", 0.5, 0, 0.5], ["Co", "18f", 0.2918, 0, 0], ["Co", "18h", 0.1671, 0.8329, 0.1794]], "relaxed_in": "r²SCAN", "before_relaxation": {"source": "a calculated one from the Alexandria database", "space_group": "R-3m", "cell": {"a": 8.324, "c": 12.17}, "sites": [["Y", "6c", 0, 0, 0.3475], ["V", "6c", 0, 0, 0.0959], ["Co", "9d", 0.5, 0, 0.5], ["Co", "18f", 0.2923, 0, 0], ["Co", "18h", 0.1653, 0.8347, 0.18]]}}, "values": {"formation_energy_eV_per_atom": -0.075, "energy_above_hull_meV_per_atom": 21, "cohesive_energy_eV_per_atom": 4.73, "band_gap_eV": 0.0, "states_at_fermi_level_per_eV_per_atom": 0.69, "unenhanced_sommerfeld_coefficient_mJ_per_K2_per_mol_of_atoms": 1.63, "density_g_per_cm3": 7.98, "volume_Å3_per_atom": 12.75, "magnetic_order": "ferrimagnetic", "kind_of_order_is_decided_in_this_method": true, "net_moment_μB_per_formula_unit": 22.49, "dimensions_of_bonding": 3, "is_polar": false, "nearest_neighbours_Å": {"V–V": 2.25, "Co–Co": 2.38, "Y–Co": 2.94}, "neighbours": {"Y": "18 Co at 2.94 to 3.25 Å and 1 V at 3.09 Å", "V": "1 V at 2.25 Å, 12 Co (3 at 2.56, 3 at 2.63 and 6 at 2.68 Å) and 1 Y at 3.09 Å", "Co1": "8 Co (4 at 2.38 and 4 at 2.41 Å), 2 V at 2.56 Å and 2 Y at 3.25 Å [icosahedron]", "Co2": "8 Co at 2.38 to 2.55 Å, 2 V at 2.68 Å and 2 Y at 2.96 Å [distorted icosahedron]", "Co3": "8 Co (4 at 2.41, 2 at 2.51 and 2 at 2.55 Å), 1 V at 2.63 Å and 3 Y (1 at 2.94, 1 at 3.13 and 1 at 3.15 Å) [distorted icosahedron]"}, "shortest_distances_of_other_pairs_Å": {"Y–Y": 3.71}, "lowest_mixture_of_other_formulas": [{"formula": "YCo11", "space_group": "I4_1/amd", "share_of_atoms": 0.581, "formation_energy_eV_per_atom": -0.06, "structure_is_from": "our own calculations"}, {"formula": "VCo", "space_group": "Pm-3m", "share_of_atoms": 0.21, "formation_energy_eV_per_atom": -0.155, "structure_is_from": "the Materials Project"}, {"formula": "Y3Co8", "space_group": "Im-3m", "share_of_atoms": 0.208, "formation_energy_eV_per_atom": -0.14, "structure_is_by_analogy": true}], "energy_above_that_mixture_meV_per_atom": 21}, "run_times": {"relaxation_and_ground_state": ["The learned potential PET-OMat, first guess at the structure, which DFT may not use (19 atoms): 8 s on 4 vCPUs (Intel Xeon).", "r²SCAN single point (19 atoms, 50 k-points, spin-polarised): 1.8 min on 4 vCPUs (Intel Xeon).", "r²SCAN single point (19 atoms, 200 k-points, spin-polarised, light settings): 37 s on 16 vCPUs (Intel Xeon).", "r²SCAN relaxation, 4 runs (spin-polarised): from 25 s (19 atoms, 175 k-points, 8 steps) to 2.1 min (38 atoms, 108 k-points, 12 steps) on 16 vCPUs, summing to 4.9 min.", "r²SCAN single point (19 atoms, 200 k-points, light settings): 17 s on 4 vCPUs (AMD EPYC).", "r²SCAN single point, 14 runs (spin-polarised): from 11 s (19 atoms, 200 k-points, light settings) to 3.2 min (38 atoms, 100 k-points, light settings) on 16 vCPUs, summing to 15 min.", "r²SCAN single point with band energies (19 atoms, 400 k-points, bands at 110 k-points, spin-polarised): 46 s on 16 vCPUs (AMD EPYC).", "Together these used 5.8 vCPU-hours."]}}